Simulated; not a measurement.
{"formula": "SnV5(PO4)6", "space_group": "P1", "property": "electric field gradients and quadrupole couplings", "method": {"name": "r²SCAN+U (U = 1 eV on V)", "program": "dft", "known_error": "In our tests on 74 crystals, none a known magnet or with a U, 83 quadrupole couplings lay typically 10% from the measured ones, but small ones can be far off, and in four salts with nearly degenerate d orbitals Fe's Mössbauer splittings were mostly 1.6 to 3 times too large."}, "notes": ["The gradients are for atoms at rest. Vzz is the tensor's principal value of largest size. A coupling is the size of eQVzz/h, for the isotope's tabulated quadrupole moment Q (Stone, IAEA, INDC(NDS)-0833, 2021). A site's number counts its element's sites in the structure's order.", "Spin–orbit coupling is left out, which can move the gradients at and beside Sn. In our tests it moved some heavy elements' by next to nothing, and Bi's in Bi₂Se₃ by over half.", "The gradients are those of the magnetic state, whose order, uneven filling of the orbitals or slight distortion can give a site a gradient or an asymmetry that the structure's symmetry forbids. Where it makes a site's atoms differ, the largest is given. An NQR line leaves out the hyperfine field of that order, which would split it.", "The remaining notes are on the crystal's structure and ground state.", "r²SCAN+U can choose the wrong magnetic order, or give one to a crystal that really has none.", "With a U, an order of the d orbitals can distort a crystal far more than it really does."], "caution": "Some of these results are doubtful; see the notes after them.", "structure": {"cell": {"a": 8.462, "b": 8.473, "c": 8.501, "alpha": 60.76, "beta": 60.96, "gamma": 60.88}, "sites": [["Sn", "1a", 0, 0, 0], ["V", "1a", 0.1476, 0.1465, 0.147], ["V", "1a", 0.2872, 0.2821, 0.288], ["V", "1a", 0.4992, 0.5007, 0.5006], ["V", "1a", 0.6453, 0.6418, 0.644], ["V", "1a", 0.7888, 0.782, 0.7844], ["P", "1a", 0.1006, 0.6821, 0.3943], ["P", "1a", 0.1941, 0.5965, 0.891], ["P", "1a", 0.3971, 0.0987, 0.6852], ["P", "1a", 0.5988, 0.8888, 0.1922], ["P", "1a", 0.6858, 0.3951, 0.0998], ["P", "1a", 0.8894, 0.1886, 0.5959], ["O", "1a", 0.0372, 0.6459, 0.8216], ["O", "1a", 0.0492, 0.203, 0.4005], ["O", "1a", 0.0879, 0.8852, 0.2364], ["O", "1a", 0.1421, 0.5313, 0.3212], ["O", "1a", 0.1615, 0.7495, 0.9595], ["O", "1a", 0.2067, 0.3993, 0.0501], ["O", "1a", 0.2377, 0.0847, 0.887], ["O", "1a", 0.253, 0.6422, 0.4662], ["O", "1a", 0.3213, 0.1405, 0.5359], ["O", "1a", 0.3942, 0.5817, 0.7344], ["O", "1a", 0.4018, 0.0496, 0.2088], ["O", "1a", 0.4641, 0.2536, 0.6469], ["O", "1a", 0.5366, 0.3231, 0.1361], ["O", "1a", 0.5528, 0.8983, 0.7024], ["O", "1a", 0.5806, 0.7303, 0.3916], ["O", "1a", 0.6469, 0.4622, 0.2532], ["O", "1a", 0.6465, 0.8269, 0.0327], ["O", "1a", 0.7065, 0.5521, 0.8985], ["O", "1a", 0.7318, 0.3881, 0.5819], ["O", "1a", 0.7527, 0.9536, 0.1658], ["O", "1a", 0.8235, 0.0307, 0.6413], ["O", "1a", 0.8898, 0.2363, 0.0831], ["O", "1a", 0.8997, 0.699, 0.5488], ["O", "1a", 0.9573, 0.1544, 0.7505]], "relaxed_in": "r²SCAN+U (U = 1 eV on V)", "starting_structure": "a calculated one from the Materials Project"}, "values": {"sites": {"Sn": {"Vzz_1e21_V_per_m2": 1.85, "asymmetry": 0.56}, "V1": {"Vzz_1e21_V_per_m2": -3.08, "asymmetry": 0.33, "Vzz_axis": "at 58° to its shortest bond (to O)", "isotope": "51V", "quadrupole_coupling_size_MHz": 3.87, "highest_NQR_line_MHz": 0.82}, "V2": {"Vzz_1e21_V_per_m2": 7.02, "asymmetry": 0.96, "Vzz_axis": "at 48° to its shortest bond (to O)", "isotope": "51V", "quadrupole_coupling_size_MHz": 8.83, "highest_NQR_line_MHz": 1.7}, "V3": {"Vzz_1e21_V_per_m2": -7.61, "asymmetry": 0.57, "Vzz_axis": "at 78° to its shortest bond (to O)", "isotope": "51V", "quadrupole_coupling_size_MHz": 9.57, "highest_NQR_line_MHz": 1.98}, "V4": {"Vzz_1e21_V_per_m2": -4.95, "asymmetry": 0.18, "Vzz_axis": "at 60° to its shortest bond (to O)", "isotope": "51V", "quadrupole_coupling_size_MHz": 6.23, "highest_NQR_line_MHz": 1.33}, "V5": {"Vzz_1e21_V_per_m2": -7.23, "asymmetry": 0.77, "Vzz_axis": "at 82° to its shortest bond (to O)", "isotope": "51V", "quadrupole_coupling_size_MHz": 9.09, "highest_NQR_line_MHz": 1.82}, "P1": {"Vzz_1e21_V_per_m2": 2.37, "asymmetry": 0.31}, "P2": {"Vzz_1e21_V_per_m2": 1.67, "asymmetry": 0.88}, "P3": {"Vzz_1e21_V_per_m2": 2.35, "asymmetry": 0.4}, "P4": {"Vzz_1e21_V_per_m2": -2.1, "asymmetry": 0.68}, "P5": {"Vzz_1e21_V_per_m2": 2.69, "asymmetry": 0.65}, "P6": {"Vzz_1e21_V_per_m2": 1.73, "asymmetry": 0.91}, "O1": {"Vzz_1e21_V_per_m2": 10.0, "asymmetry": 0.11, "isotope": "17O", "quadrupole_coupling_size_MHz": 6.22, "highest_NQR_line_MHz": 1.86}, "O2": {"Vzz_1e21_V_per_m2": 9.91, "asymmetry": 0.6, "isotope": "17O", "quadrupole_coupling_size_MHz": 6.13, "highest_NQR_line_MHz": 1.73}, "O3": {"Vzz_1e21_V_per_m2": 9.97, "asymmetry": 0.9, "isotope": "17O", "quadrupole_coupling_size_MHz": 6.17, "highest_NQR_line_MHz": 1.66}, "O4": {"Vzz_1e21_V_per_m2": 9.82, "asymmetry": 0.13, "isotope": "17O", "quadrupole_coupling_size_MHz": 6.08, "highest_NQR_line_MHz": 1.82}, "O5": {"Vzz_1e21_V_per_m2": 12.4, "asymmetry": 0.22, "isotope": "17O", "quadrupole_coupling_size_MHz": 7.67, "highest_NQR_line_MHz": 2.28}, "O6": {"Vzz_1e21_V_per_m2": 9.67, "asymmetry": 0.55, "isotope": "17O", "quadrupole_coupling_size_MHz": 5.99, "highest_NQR_line_MHz": 1.71}, "O7": {"Vzz_1e21_V_per_m2": 9.98, "asymmetry": 0.93, "isotope": "17O", "quadrupole_coupling_size_MHz": 6.18, "highest_NQR_line_MHz": 1.65}, "O8": {"Vzz_1e21_V_per_m2": 9.87, "asymmetry": 0.16, "isotope": "17O", "quadrupole_coupling_size_MHz": 6.11, "highest_NQR_line_MHz": 1.82}, "O9": {"Vzz_1e21_V_per_m2": 9.77, "asymmetry": 0.06, "isotope": "17O", "quadrupole_coupling_size_MHz": 6.05, "highest_NQR_line_MHz": 1.81}, "O10": {"Vzz_1e21_V_per_m2": 9.3, "asymmetry": 0.55, "isotope": "17O", "quadrupole_coupling_size_MHz": 5.76, "highest_NQR_line_MHz": 1.64}, "O11": {"Vzz_1e21_V_per_m2": 9.64, "asymmetry": 0.59, "isotope": "17O", "quadrupole_coupling_size_MHz": 5.97, "highest_NQR_line_MHz": 1.69}, "O12": {"Vzz_1e21_V_per_m2": 9.96, "asymmetry": 0.09, "isotope": "17O", "quadrupole_coupling_size_MHz": 6.16, "highest_NQR_line_MHz": 1.85}, "O13": {"Vzz_1e21_V_per_m2": 9.84, "asymmetry": 0.24, "isotope": "17O", "quadrupole_coupling_size_MHz": 6.09, "highest_NQR_line_MHz": 1.81}, "O14": {"Vzz_1e21_V_per_m2": 9.77, "asymmetry": 0.63, "isotope": "17O", "quadrupole_coupling_size_MHz": 6.05, "highest_NQR_line_MHz": 1.7}, "O15": {"Vzz_1e21_V_per_m2": 9.42, "asymmetry": 0.66, "isotope": "17O", "quadrupole_coupling_size_MHz": 5.83, "highest_NQR_line_MHz": 1.63}, "O16": {"Vzz_1e21_V_per_m2": 10.0, "asymmetry": 0.11, "isotope": "17O", "quadrupole_coupling_size_MHz": 6.21, "highest_NQR_line_MHz": 1.86}, "O17": {"Vzz_1e21_V_per_m2": 10.2, "asymmetry": 0.16, "isotope": "17O", "quadrupole_coupling_size_MHz": 6.3, "highest_NQR_line_MHz": 1.88}, "O18": {"Vzz_1e21_V_per_m2": 9.48, "asymmetry": 0.6, "isotope": "17O", "quadrupole_coupling_size_MHz": 5.87, "highest_NQR_line_MHz": 1.66}, "O19": {"Vzz_1e21_V_per_m2": 9.5, "asymmetry": 0.66, "isotope": "17O", "quadrupole_coupling_size_MHz": 5.88, "highest_NQR_line_MHz": 1.65}, "O20": {"Vzz_1e21_V_per_m2": 12.3, "asymmetry": 0.25, "isotope": "17O", "quadrupole_coupling_size_MHz": 7.61, "highest_NQR_line_MHz": 2.25}, "O21": {"Vzz_1e21_V_per_m2": 9.99, "asymmetry": 0.12, "isotope": "17O", "quadrupole_coupling_size_MHz": 6.18, "highest_NQR_line_MHz": 1.85}, "O22": {"Vzz_1e21_V_per_m2": 10.0, "asymmetry": 0.98, "isotope": "17O", "quadrupole_coupling_size_MHz": 6.19, "highest_NQR_line_MHz": 1.64}, "O23": {"Vzz_1e21_V_per_m2": 9.73, "asymmetry": 0.57, "isotope": "17O", "quadrupole_coupling_size_MHz": 6.03, "highest_NQR_line_MHz": 1.71}, "O24": {"Vzz_1e21_V_per_m2": 12.7, "asymmetry": 0.2, "isotope": "17O", "quadrupole_coupling_size_MHz": 7.83, "highest_NQR_line_MHz": 2.33}}}, "ground_state": {"method": "r²SCAN+U", "program": "dft", "energy_above_hull_meV_per_atom": 48, "magnetic_order": "ferrimagnetic", "kind_of_order_is_decided_in_this_method": false}, "notes_on_the_results": {"notes": ["By Löwdin's projections, V2's d orbitals hold 3.17 electrons, and dxy + dx²−y² − (dxz + dyz)/2 − dz² is +0.48, with z along the axis of Vzz; V3's d orbitals hold 3.15 electrons, and dxy + dx²−y² − (dxz + dyz)/2 − dz² is −0.54, with z along the axis of Vzz; V5's d orbitals hold 3.16 electrons, and dxy + dx²−y² − (dxz + dyz)/2 − dz² is −0.54, with z along the axis of Vzz. These counts move charge from anions to cations, so they compare only between sites with like neighbours, and to about 0.03 electron. A positive imbalance makes Vzz more positive, but uneven p orbitals, which aren't counted, often outweigh it.", "At Sn, P1, P2, P3, P4, P5, P6, O1, O2, O3, O4, O5, O6, O7, O8, O9, O10, O11, O12, O13, O14, O15, O16, O17, O18, O19, O20, O21, O22, O23 and O24, a coarser mesh of k-points may change the gradient by up to a quarter, or by 0.04 × 10²¹ V/m² where it is small.", "Where the asymmetry is near 1, Vzz's sign and axis say little.", "The remaining notes are on the crystal's structure and ground state.", "The crystal's structure is within 0.1 Å of space group R3.", "The crystal's relaxation began in space group R3 with 36 atoms in the primitive cell, and didn't keep that symmetry.", "The magnetic order is undecided, since the lowest states are too close to rank with confidence.", "The electrons with a U may settle in several states, and this is the lowest that a search found in this cell.", "The ground state's Fermi level lies about 0.1 eV below a gap of about 1.2 eV, with 1 hole between them for every 36 atoms.", "The crystal comes out as a metal with its U, which suits insulators: a U favours moments, and an order of charges or orbitals that would open a gap can be missed."]}, "run_times": {"this_property": ["r²SCAN+U single point with electric field gradients, 2 runs (36 atoms, spin-polarised): 4.5 min (5×5×5 k-mesh) and 7.7 min (6×6×6 k-mesh) on 16 vCPUs (AMD EPYC).", "r²SCAN+U single point (36 atoms, 6×6×6 k-mesh, spin-polarised): 10 min on 16 vCPUs (AMD EPYC).", "Together these used 6.0 vCPU-hours."]}}